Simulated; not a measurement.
{"material": "amorphous SiO₂/largely crystalline HfO₂ with an oxide layer of 50% La and 50% Li", "family": "dipole layers between amorphous silica and largely crystalline hafnia", "design": {"dopant": "La", "codopant": "Li", "share": 50}, "added_cations_1e14_per_cm2": {"La": 3.63, "Li": 3.63}, "method": "Learned potentials made this structure. NEP89 quenched the two films, and PET-MAD relaxed them, and then, with every mass set to 25 u, melted the middle of the stack at 5000 K, held it at 3200 K for 4.5 ps, cooled it to 1400 K in 9 ps and then to 100 K, and relaxed it. r²SCAN at 500 eV (PAW, Γ point, dipole correction) then relaxed it for up to 12 steps, towards 0.12 eV/Å. Atoms tagged 0 stayed where the potentials put them, and those tagged 2 moved as one body. The undoped stacks' and crystalline oxides' values were calculated beforehand in the DFT code, with the same PAW files. A threshold shift is the vacuum step of a blank, which is the same stack with a layer of HfO₂, less this stack's.", "check_against_measurements": "This method missed its check: for six elements, differences between mean shifts were 0.32 V off, where 0.25 was allowed and predicting no change gives 0.44. That supports a large change's direction, and not its size. The other quantities are unchecked. No measured shift was compared for Li.", "limits": "There is no silicon channel, gate metal or fixed charge, and the layer was put at the interface by hand. The potentials have no explicit long-range electrostatics. PET-MAD's energies favour large dipoles more than r²SCAN's do, so it probably exaggerates differences between layers. The slab's free faces can set its gap. The melt's height is fixed by an assumed volume for each oxide, which the added thickness mostly repeats.", "note": "This is one small glass. Its step scatters from glass to glass by 0.6 to 1.2 V, depending on the layer, so only the mean of many is a prediction. A state's shares are as the DFT code divides it among the atoms, and another division would give other shares.", "zero_of_the_shifts": "The blank only adds HfO₂ to HfO₂, which should shift nothing, yet its vacuum step lies 0.26 ± 0.05 V from that of the stack with no layer, for an unknown cause. So the zero of these shifts is unsure by about that much, and those from the blank were mostly more negative than the measured ones.", "threshold_shift_of_all_cells_V": {"mean": -0.989, "standard_error": 0.079, "cells": 128, "mean_from_the_stack_with_no_layer": -0.724}, "r2SCAN": {"vacuum_step_hafnia_less_silica_eV": -0.428, "slab_gap_eV": 4.111, "highest_filled_state_shares": {"O": 0.93, "Si": 0.0, "Hf": 0.04, "Li": 0.01, "La": 0.02}, "lowest_empty_state_shares": {"O": 0.47, "Si": 0.06, "Hf": 0.04, "Li": 0.03, "La": 0.41}, "threshold_shift_V": -1.516, "largest_force_left_eV_per_angstrom": 0.117, "dopants": {"La": {"effective_coordination_number": 4.85, "oxygen_bond_angstrom": 2.399, "share_of_its_oxygens_on_Si": 0.56, "share_of_its_oxygens_on_Hf": 0.56}, "Li": {"effective_coordination_number": 3.25, "oxygen_bond_angstrom": 1.949, "share_of_its_oxygens_on_Si": 0.82, "share_of_its_oxygens_on_Hf": 0.45}}, "Si_O_Si_bridges": 40, "oxygens_on_one_Si": 16, "O_O_bonds": 0}, "structure_from_the_learned_potentials": {"cell_angstrom": [10.5, 10.5, 28.0], "elements": "O O O O O Si Si O Si Si Si Si O O O O O O Si O O O Si O Si Si O Si Si O O O O O O Si O O O O Si O O O O Si Si Si O O O Si Si Si O O O O O O O Si O O O Si O O Si Si O O Hf Hf O Hf Hf O Hf O O O O O Hf O O O O Hf O O Hf Hf Hf Hf Hf O Hf O O Hf Hf O O O O O O O O Hf O O Hf O Hf O O O O O Hf O O Hf O O O O O Hf O O O O Hf O Hf O O O Hf O O O O Li La Li La O La Li O La O O O Li", "tags": "1110001010101101001111000100110001011100111010110101001111011100011100002121211222111211111221211111222121112222222222212111111221222111211212221111111111111111", "positions_angstrom": [[5.997, 0.783, 11.493], [1.552, 7.677, 9.932], [7.564, 6.806, 17.325], [3.056, 2.138, 5.144], [9.836, 2.84, 7.437], [6.588, 8.017, 8.394], [9.368, 6.717, 12.022], [6.633, 6.939, 7.19], [2.918, 8.233, 9.248], [5.746, 5.693, 6.702], [9.352, 4.638, 14.407], [9.728, 3.36, 5.883], [9.511, 9.717, 10.144], [5.389, 1.275, 14.041], [7.892, 8.933, 8.239], [3.947, 2.292, 12.047], [4.562, 0.267, 6.312], [6.863, 2.815, 7.377], [6.284, 7.042, 11.457], [3.398, 9.198, 17.068], [8.174, 1.606, 10.327], [6.525, 7.348, 9.869], [1.737, 2.535, 5.978], [1.404, 1.349, 7.054], [3.181, 6.99, 6.557], [0.266, 6.965, 9.248], [0.522, 5.616, 8.386], [4.098, 9.515, 7.178], [9.79, 9.605, 13.167], [3.834, 10.175, 12.564], [2.936, 9.624, 8.33], [5.341, 8.984, 8.068], [10.031, 4.957, 6.008], [9.719, 0.529, 12.2], [1.696, 6.51, 6.156], [9.55, 0.787, 10.582], [3.874, 8.412, 10.52], [3.186, 7.692, 13.022], [3.284, 7.019, 8.192], [5.412, 4.876, 8.063], [4.768, 0.99, 12.567], [0.229, 1.545, 9.682], [3.534, 3.377, 14.396], [1.871, 3.975, 6.747], [0.108, 3.623, 14.57], [6.883, 3.196, 5.782], [2.813, 3.034, 12.97], [5.777, 0.812, 18.271], [3.531, 8.483, 6.056], [1.526, 2.065, 13.132], [0.426, 2.668, 5.022], [4.098, 8.64, 12.128], [5.512, 3.273, 8.177], [0.095, 1.511, 8.01], [10.269, 8.127, 8.209], [5.309, 5.827, 11.828], [9.773, 6.547, 10.461], [7.966, 3.821, 14.319], [6.562, 4.777, 5.653], [6.918, 3.09, 12.092], [2.317, 4.46, 12.409], [9.341, 9.401, 8.566], [9.449, 0.382, 7.912], [4.343, 6.039, 5.977], [8.344, 2.953, 5.175], [6.702, 2.132, 10.84], [5.752, 2.737, 9.673], [5.711, 8.351, 12.271], [0.892, 5.282, 6.848], [4.426, 1.811, 5.935], [4.299, 2.592, 7.358], [5.72, 2.302, 5.087], [7.517, 2.051, 22.548], [0.566, 3.038, 18.799], [2.264, 0.907, 22.967], [0.504, 8.308, 18.843], [4.016, 2.058, 22.547], [9.261, 7.14, 19.125], [9.265, 0.391, 17.432], [2.261, 6.161, 22.975], [0.514, 3.311, 20.968], [9.264, 8.601, 22.916], [5.766, 9.855, 19.023], [2.269, 9.694, 19.327], [4.003, 3.111, 18.879], [5.769, 0.907, 22.97], [7.545, 4.295, 17.356], [0.52, 4.411, 17.363], [0.646, 1.703, 17.097], [7.568, 3.057, 18.875], [9.29, 1.92, 18.827], [0.512, 5.836, 21.16], [4.012, 7.311, 22.545], [2.243, 5.716, 17.496], [9.265, 9.969, 21.438], [5.759, 5.668, 17.53], [7.608, 8.294, 18.782], [5.752, 4.486, 19.288], [9.327, 5.665, 17.632], [9.278, 4.408, 19.316], [9.262, 6.159, 22.978], [0.513, 2.054, 22.548], [5.766, 9.972, 21.442], [5.807, 7.288, 18.98], [5.764, 6.163, 22.974], [0.531, 9.686, 17.303], [9.758, 5.387, 12.895], [2.3, 4.416, 19.291], [7.517, 0.586, 21.15], [5.764, 3.349, 22.922], [9.265, 3.346, 22.93], [2.263, 9.975, 21.438], [2.261, 8.602, 22.911], [0.513, 8.562, 20.958], [7.515, 7.308, 22.547], [0.513, 0.589, 21.152], [9.264, 4.718, 21.455], [7.524, 3.309, 20.969], [5.76, 8.603, 22.917], [5.768, 1.986, 19.405], [4.015, 8.563, 20.959], [2.232, 7.143, 19.056], [0.728, 1.515, 14.942], [7.17, 1.253, 17.535], [10.069, 8.079, 12.594], [2.304, 0.39, 17.584], [9.206, 5.89, 15.428], [7.519, 8.558, 20.96], [4.013, 5.835, 21.162], [2.203, 6.182, 15.527], [4.018, 0.589, 21.154], [5.764, 4.723, 21.452], [2.266, 3.348, 22.922], [2.322, 1.919, 18.969], [0.46, 6.952, 17.314], [2.441, 0.707, 15.548], [0.512, 7.31, 22.544], [4.044, 6.743, 17.376], [3.937, 8.227, 18.772], [9.263, 0.902, 22.968], [9.236, 9.719, 19.272], [7.516, 5.835, 21.161], [2.261, 4.722, 21.451], [4.016, 3.311, 20.965], [8.005, 9.275, 16.989], [8.31, 9.567, 13.796], [4.045, 4.244, 17.263], [0.543, 3.894, 12.507], [7.692, 1.447, 13.887], [1.978, 4.698, 14.576], [5.646, 4.472, 13.739], [0.498, 9.967, 14.165], [2.209, 8.355, 15.148], [3.252, 6.007, 12.025], [4.394, 1.25, 17.498], [7.576, 7.68, 15.188], [5.959, 6.02, 15.39], [7.751, 6.822, 12.192], [9.28, 1.102, 15.483], [4.051, 1.76, 15.431]]}, "structure_after_r2SCAN": {"cell_angstrom": [10.5, 10.5, 28.0], "elements": "O O O O O Si Si O Si Si Si Si O O O O O O Si O O O Si O Si Si O Si Si O O O O O O Si O O O O Si O O O O Si Si Si O O O Si Si Si O O O O O O O Si O O O Si O O Si Si O O Hf Hf O Hf Hf O Hf O O O O O Hf O O O O Hf O O Hf Hf Hf Hf Hf O Hf O O Hf Hf O O O O O O O O Hf O O Hf O Hf O O O O O Hf O O Hf O O O O O Hf O O O O Hf O Hf O O O Hf O O O O Li La Li La O La Li O La O O O Li", "tags": "1110001010101101001111000100110001011100111010110101001111011100011100002121211222111211111221211111222121112222222222212111111221222111211212221111111111111111", "positions_angstrom": [[6.155, 0.958, 11.523], [1.577, 7.676, 9.927], [7.812, 7.222, 17.226], [3.056, 2.138, 5.144], [9.836, 2.84, 7.437], [6.588, 8.017, 8.394], [9.428, 6.946, 11.983], [6.633, 6.939, 7.19], [2.935, 8.243, 9.248], [5.746, 5.693, 6.702], [9.514, 4.925, 14.344], [9.728, 3.36, 5.883], [9.47, 9.811, 10.158], [5.493, 1.481, 14.012], [7.892, 8.933, 8.239], [4.094, 2.515, 11.985], [4.562, 0.267, 6.312], [6.863, 2.815, 7.377], [6.346, 7.224, 11.482], [3.665, 9.64, 16.946], [8.259, 1.772, 10.252], [6.547, 7.392, 9.877], [1.737, 2.535, 5.978], [1.404, 1.349, 7.054], [3.181, 6.99, 6.557], [0.285, 7.0, 9.221], [0.522, 5.616, 8.386], [4.098, 9.515, 7.178], [9.925, 9.858, 13.104], [3.919, 10.416, 12.44], [2.936, 9.624, 8.33], [5.341, 8.984, 8.068], [10.031, 4.957, 6.008], [9.852, 0.749, 12.133], [1.696, 6.51, 6.156], [9.589, 0.9, 10.537], [3.898, 8.483, 10.499], [3.254, 7.96, 13.003], [3.284, 7.019, 8.192], [5.412, 4.876, 8.063], [4.885, 1.208, 12.533], [0.306, 1.571, 9.64], [3.614, 3.645, 14.285], [1.871, 3.975, 6.747], [0.282, 3.923, 14.484], [6.883, 3.196, 5.782], [2.934, 3.3, 12.835], [6.028, 1.262, 18.125], [3.531, 8.483, 6.056], [1.635, 2.334, 12.968], [0.426, 2.668, 5.022], [4.164, 8.861, 12.074], [5.512, 3.273, 8.177], [0.095, 1.511, 8.01], [10.302, 8.186, 8.208], [5.372, 6.03, 11.894], [9.739, 6.696, 10.412], [8.124, 4.112, 14.29], [6.562, 4.777, 5.653], [7.05, 3.307, 12.034], [2.422, 4.703, 12.251], [9.328, 9.422, 8.592], [9.449, 0.382, 7.912], [4.343, 6.039, 5.977], [8.344, 2.953, 5.175], [6.811, 2.3, 10.827], [5.779, 2.787, 9.674], [5.776, 8.578, 12.201], [0.892, 5.282, 6.848], [4.426, 1.811, 5.935], [4.299, 2.592, 7.358], [5.72, 2.302, 5.087], [7.783, 2.528, 22.404], [0.812, 3.468, 18.663], [2.53, 1.385, 22.824], [0.767, 8.744, 18.712], [4.282, 2.535, 22.404], [9.54, 7.587, 18.974], [9.505, 0.813, 17.329], [2.527, 6.638, 22.832], [0.78, 3.788, 20.825], [9.53, 9.078, 22.773], [6.022, 10.311, 18.88], [2.528, 10.15, 19.186], [4.261, 3.543, 18.748], [6.035, 1.384, 22.827], [7.813, 4.724, 17.226], [0.778, 4.842, 17.238], [0.873, 2.121, 16.964], [7.824, 3.503, 18.744], [9.536, 2.364, 18.697], [0.778, 6.314, 21.017], [4.278, 7.788, 22.401], [2.513, 6.128, 17.391], [9.531, 10.446, 21.295], [6.004, 6.107, 17.435], [7.862, 8.734, 18.657], [6.015, 4.93, 19.156], [9.594, 6.099, 17.499], [9.537, 4.857, 19.174], [9.528, 6.636, 22.834], [0.779, 2.531, 22.404], [6.031, 10.449, 21.298], [6.06, 7.736, 18.862], [6.03, 6.64, 22.831], [0.781, 10.11, 17.172], [9.88, 5.626, 12.816], [2.577, 4.857, 19.145], [7.782, 1.063, 21.006], [6.029, 3.827, 22.778], [9.531, 3.823, 22.787], [2.529, 10.452, 21.295], [2.527, 9.079, 22.767], [0.779, 9.04, 20.814], [7.781, 7.785, 22.404], [0.779, 1.066, 21.009], [9.53, 5.195, 21.312], [7.789, 3.786, 20.825], [6.026, 9.081, 22.773], [6.026, 2.427, 19.269], [4.281, 9.04, 20.815], [2.484, 7.588, 18.935], [0.923, 1.815, 14.804], [7.413, 1.702, 17.376], [10.136, 8.316, 12.528], [2.542, 0.822, 17.457], [9.429, 6.218, 15.321], [7.785, 9.035, 20.817], [4.279, 6.313, 21.018], [2.475, 6.47, 15.416], [4.283, 1.066, 21.011], [6.03, 5.201, 21.309], [2.532, 3.826, 22.779], [2.575, 2.368, 18.821], [0.75, 7.408, 17.143], [2.635, 1.038, 15.404], [0.778, 7.787, 22.401], [4.289, 7.186, 17.258], [4.195, 8.675, 18.648], [9.529, 1.38, 22.825], [9.493, 10.169, 19.134], [7.782, 6.312, 21.017], [2.527, 5.199, 21.308], [4.282, 3.788, 20.822], [8.232, 9.702, 16.872], [8.44, 9.875, 13.72], [4.343, 4.663, 17.121], [0.656, 4.134, 12.415], [7.812, 1.748, 13.881], [2.101, 4.987, 14.504], [5.764, 4.734, 13.785], [0.657, 10.206, 14.07], [2.358, 8.673, 15.134], [3.34, 6.267, 12.018], [4.642, 1.694, 17.355], [7.754, 8.035, 15.088], [6.169, 6.375, 15.297], [7.819, 7.057, 12.213], [9.5, 1.417, 15.347], [4.215, 2.068, 15.332]]}, "run_times": ["melt and quench of 2 cells with the learned potential PET-MAD, 64 runs (160 atoms): 3,018 to 5,734 s each on 4 vCPUs (AMD EPYC, Intel Xeon).", "r²SCAN relaxation, 128 runs (160 atoms): 147 to 932 s each on 16 vCPUs (AMD EPYC, Intel Xeon).", "HSE06 single point, 4 runs (160 atoms): 391 to 880 s each on 16 vCPUs (AMD EPYC, Intel Xeon)."]}